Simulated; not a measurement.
{"formula": "Zr2FeNiSb2", "space_group": "R3m", "property": "band gap under pressure", "method": {"name": "r²SCAN, from cells of slightly less and more volume with the shape and atoms relaxed, at 0 K", "program": "dft", "known_error": "In our tests of r²SCAN on nine mostly stiff crystals without moments, the gap's dE/d ln V was on average 1.0 eV from the measured one and its dE/dP 7 meV per GPa, though a soft crystal's error per GPa can be many times that."}, "notes": ["The slopes leave out spin–orbit coupling, which can change them."], "caution": "Some of these results are doubtful; see the notes after them.", "structure": {"cell": {"a": 4.32, "c": 20.992}, "sites": [["Zr", "3a", 0, 0, 0], ["Zr", "3a", 0, 0, 0.4947], ["Fe", "3a", 0, 0, 0.1198], ["Ni", "3a", 0, 0, 0.6233], ["Sb", "3a", 0, 0, 0.2454], ["Sb", "3a", 0, 0, 0.7497]], "relaxed_in": "r²SCAN", "starting_structure": "a calculated one, made by putting other elements into a structure from the Materials Project or the Crystallography Open Database and relaxing it with the learned potential PET-OMat"}, "values": {"gap_slope_with_pressure_meV_per_GPa": 5.5, "gap_slope_with_log_volume_eV": -0.77, "least_direct_gap_slope_with_log_volume_eV": -0.73, "hydrostatic_bulk_modulus_GPa": 139}, "ground_state": {"method": "r²SCAN", "program": "dft", "energy_above_hull_meV_per_atom": 0, "band_gap_eV": 1.01, "band_gap_with_spin_orbit_eV": 1.01, "magnetic_order": "none"}, "notes_on_the_results": {"notes": ["With 2% less and more volume (steps of 0.02 in ln V), and the shape and atoms relaxed, the pressure changes by +2.91 and −2.66 GPa, which is a bulk modulus of 139 GPa. Each 1% of volume changes a by 0.33% and c by 0.33%.", "The r²SCAN gap changes by +15 meV when squeezed and by −16 meV when stretched, so dE/d ln V is −0.77 eV and dE/dP is 5.5 meV per GPa.", "The least direct gap changes by +14 meV when squeezed and by −15 meV when stretched, so its dE/d ln V is −0.73 eV and its dE/dP is 5.2 meV per GPa.", "A slope of under 1 eV in the volume is within the method's error, so even its sign is unsure.", "The remaining notes are on the crystal's structure and ground state.", "Without spin–orbit coupling, a narrow gap in r²SCAN of a compound of Sb, Te, Hg or Tl can be too wide as well as too narrow."]}, "run_times": {"this_property": ["r²SCAN relaxation in a fixed cell, 5 runs (6 atoms, 392 k-points): from 18 s (2 steps) to 34 s (4 steps) on 4 vCPUs (AMD EPYC), summing to 2.2 min.", "r²SCAN single point with band energies, 3 runs (6 atoms, 108 k-points, bands at 41 k-points): 8 to 11 s each on 4 vCPUs (AMD EPYC), summing to 30 s.", "Together these used 11 vCPU-minutes."]}}